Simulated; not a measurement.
{"formula": "PbYbF6", "space_group": "C2/m", "property": "band gap", "method": {"name": "HSE06, without phonons or spin–orbit coupling", "program": "dft", "known_error": "We have no test on such magnets, and in our tests on 44 magnetic insulators of 3d metals HSE06 missed the measured gap by 0.7 eV on average."}, "notes": ["The least direct gap is taken within one spin.", "Spin–orbit coupling, which is left out, splits a partly filled f shell, and may change this gap markedly.", "Coordinates of k are in the reciprocal axes of the conventional cell.", "The remaining notes are on the crystal's structure and ground state.", "r²SCAN binds trivalent Yb too weakly, by about 0.6 eV for each Yb atom beyond its usual error, and divalent YbCl₂ by 0.4, in our tests against measurement. It also puts Yb's filled 4f levels too high, which narrows the gap of a compound of divalent Yb or closes it.", "r²SCAN can choose the wrong magnetic order, or give one to a crystal that really has none."], "caution": "The crystal's structure or ground state is in some doubt; see the notes after the results.", "structure": {"cell": {"a": 10.18, "b": 6.125, "c": 10.651, "beta": 109.58}, "sites": [["Pb", "2a", 0, 0, 0], ["Pb", "2d", 0, 0.5, 0.5], ["Yb", "4i", 0.2449, 0, 0.7543], ["F", "4i", 0.1691, 0, 0.9323], ["F", "4i", 0.3125, 0, 0.5935], ["F", "8j", 0.0989, 0.247, 0.132], ["F", "8j", 0.1037, 0.2473, 0.683]], "relaxed_in": "r²SCAN", "starting_structure": "a calculated one from the Open Quantum Materials Database"}, "values": {"band_gap_eV": 2.37, "gap_type": "between opposite spins", "valence_top_at": "zone-boundary point k = (0, 0, 0.5)", "conduction_bottom_at": "zone-boundary point k = (0, 0, 0.5)", "least_direct_gap_eV": 2.41, "least_direct_gap_at": "zone-boundary point k = (0, 0, 0.5)", "band_gap_with_spin_orbit_eV": null}, "ground_state": {"method": "r²SCAN", "program": "dft", "energy_above_hull_meV_per_atom": 128, "band_gap_eV": 0.81, "band_gap_with_spin_orbit_eV": 0.66, "magnetic_order": "ferromagnetic", "kind_of_order_is_decided_in_this_method": false}, "notes_on_the_results": {"notes": ["The valence top is in the majority spin, and the conduction bottom in the other.", "HSE06 with spin–orbit coupling isn't set up here for magnets. The change that the coupling makes in r²SCAN would leave a gap of 2.22 eV, but what it does to this partly filled shell there needn't hold in HSE06.", "The remaining notes are on the crystal's structure and ground state.", "The crystal's relaxation began in space group Fm-3m with 8 atoms in the primitive cell, and didn't keep that symmetry.", "The magnetic order is undecided, since the lowest states are too close to rank with confidence.", "The gap depends on the order: in r²SCAN and on the same k-points, another state, with opposed spins and no net moment, has a gap that is 0.13 eV wider."]}, "run_times": {"this_property": ["HSE06 single point with band energies (16 atoms, 24 k-points, bands at 4 k-points, spin-polarised): 23 min on 16 vCPUs (Intel Xeon)."]}}